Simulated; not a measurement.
{"formula": "AuSnF6", "space_group": "P-1", "property": "surface energy and band edges", "of": {"face": "(0 1 0)", "termination": "F, with F at 0.81 Å and F at 1.14 Å beneath it as cut"}, "method": {"name": "r²SCAN+rVV10 on a slab, with HSE06 for the band edges that are marked so", "program": "dft", "known_error": "Magnets with a gap are untested, and on ten faces of other crystals ionisation energies were on average 0.8 eV too low in r²SCAN and 0.4 eV off in HSE06, and up to 1.7 and 1.1 too low."}, "notes": ["The slab was started in the crystal's magnetic order, and no other was tried at the face.", "Layers, chains or molecules can stay where the learned potential left them, with forces under the limit, so the outer atoms' moves are unsure.", "The moments are sizes, for each element's outermost atoms, however deep those lie. Each is within a sphere whose radius is about 0.4 of its atom's shortest bond, so a change in that bond at the face changes the value by that alone.", "The cut breaks only long contacts, 7.0 Au–F (2.66 Å) per nm², for the two new faces together.", "The slab's atoms weren't shaken in DFT, so any distortion that orders the orbitals at the face may have been missed. In our tests with a U on six faces whose ions have a choice of orbitals, shaking lowered two surface energies, by 12 and 23%.", "The slab is bare and stoichiometric. A learned potential (PET-OMat) chose its cut and starting positions, from which r²SCAN+rVV10 relaxed it, with its middle held. A reconstruction may have been missed.", "The remaining notes are on the crystal's structure and ground state.", "Without a U, the gap in r²SCAN+rVV10 of a compound with moments on an open d shell can be several times too narrow.", "With spin–orbit coupling a gap in r²SCAN+rVV10 is usually too narrow, so it needn't be nearer the real one than the gap without.", "r²SCAN+rVV10 can choose the wrong magnetic order, or give one to a crystal that really has none."], "structure": {"cell": {"a": 5.107, "b": 4.966, "c": 5.602, "alpha": 69.22, "beta": 86.57, "gamma": 60.28}, "sites": [["Au", "1a", 0, 0, 0], ["Sn", "1f", 0.5, 0, 0.5], ["F", "2i", 0.1342, 0.129, 0.2741], ["F", "2i", 0.2233, 0.2114, 0.7306], ["F", "2i", 0.4745, 0.4145, 0.285]], "relaxed_in": "r²SCAN+rVV10", "starting_structure": "a calculated one from the Alexandria database", "slab": {"atoms": 80, "thickness_A": 20.0, "surface_cell": {"a": 7.35, "b": 7.8, "gamma": 84.7}}}, "values": {"surface_energy_J_per_m2": 0.22, "ionisation_energy_eV": 8.58, "electron_affinity_eV": 7.05, "ionisation_energy_hse06_eV": 9.52, "electron_affinity_hse06_eV": 6.4, "gap_at_face_eV": 1.53, "tensile_surface_stress_averaged_over_directions_N_per_m": 0.2, "outer_atoms_move_out_from_slab_middle_A": {"F": -0.02}, "moment_within_spheres_of_topmost_atoms_μB": {"Au": 0.61}, "their_moment_within_spheres_in_the_crystal_μB": {"Au": 0.62}}, "ground_state": {"method": "r²SCAN+rVV10", "program": "dft", "energy_above_hull_meV_per_atom": 29, "magnetic_order": "antiferromagnetic"}, "notes_on_the_results": {"notes": ["The values leave out spin–orbit coupling, which takes the crystal's gap from 1.53 to 1.39 eV, and can move both band edges."]}, "run_times": {"this_property": ["The learned potential PET-OMat, first guess at the structure, which DFT may not use (16 atoms): 10 s on 4 vCPUs (Intel Xeon).", "The learned potential PET-OMat, screening and relaxations of candidate slabs, 5 runs: from 8 s (at most 96 atoms) to 8.1 min (at most 96 atoms, 14 faces) on 16 vCPUs, summing to 17 min.", "r²SCAN+rVV10 relaxation in a fixed cell, 8 runs (spin-polarised, cell with vacuum): from 74 s (48 atoms, 9 k-points, 6 steps) to 16 min (160 atoms, 6 k-points, 11 steps) on 16 vCPUs (Intel Xeon), summing to 58 min.", "r²SCAN+rVV10 single point, 14 runs (spin-polarised): from 13 s (16 atoms, 63 k-points) to 8.9 min (160 atoms, 8 k-points, cell with vacuum) on 16 vCPUs (Intel Xeon), summing to 37 min.", "r²SCAN+rVV10 single point with band energies, 5 runs (spin-polarised): from 7 s (16 atoms, 40 k-points, bands at 1 k-point) to 14 min (160 atoms, 8 k-points, bands at 17 k-points, cell with vacuum) on 16 vCPUs (Intel Xeon), summing to 35 min.", "HSE06 single point with band energies (16 atoms, 40 k-points, bands at 4 k-points, spin-polarised): 64 s on 16 vCPUs (AMD EPYC).", "HSE06 single point, 3 runs (spin-polarised, cell with vacuum): from 2.5 min (48 atoms, 4 k-points) to 16 min (112 atoms, 3 k-points) on 16 vCPUs (Intel Xeon), summing to 22 min.", "Together these used 45 vCPU-hours.", "These runs were for 4 cuts of its faces together."]}}